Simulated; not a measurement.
{"formula": "Rb2Cu2AuBr6", "space_group": "C2/m", "property": "Mössbauer parameters", "of": {"nucleus": "197Au"}, "method": {"name": "r²SCAN+rVV10", "program": "dft", "known_error": "Those of linear gold(I) were 11 to 38% too small, and those of square-planar gold(III) up to 1.9 mm/s off, most of all where the measured one is near zero."}, "notes": ["Spin–orbit coupling is left out, which can move the gradients at and beside Au. In our tests it moved some heavy elements' by next to nothing, and Bi's in Bi₂Se₃ by over half.", "The line was fitted to shifts from −1.47 to +2.45 mm/s, so one outside that range may be further off.", "The remaining notes are on the crystal's structure and ground state.", "r²SCAN binds monovalent Cu in halides too weakly against divalent Cu and the metal, by 0.3 to 0.5 eV for each Cu atom in our tests against measurement. So it makes the real CuCl, CuBr and CuI unstable, and halides with less Cu too stable."], "structure": {"cell": {"a": 13.986, "b": 7.246, "c": 7.053, "beta": 112.58}, "sites": [["Rb", "4i", 0.2232, 0, 0.7006], ["Cu", "4i", 0.4428, 0, 0.3048], ["Au", "2a", 0, 0, 0], ["Br", "4i", 0.2649, 0, 0.2103], ["Br", "8j", 0.0473, 0.2499, 0.2853]], "relaxed_in": "r²SCAN+rVV10", "starting_structure": "a calculated one from the Alexandria database"}, "values": {"sites": {"Au": {"isomer_shift_mm_per_s": null, "quadrupole_splitting_mm_per_s": 1.93, "Vzz_1e21_V_per_m2": 18.2, "asymmetry": 0.02, "Vzz_axis": "at 85° to its shortest bond (to Br)"}}}, "ground_state": {"method": "r²SCAN+rVV10", "program": "dft", "energy_above_hull_meV_per_atom": 86, "magnetic_order": "none"}, "notes_on_the_results": {"notes": ["The parameters are for atoms at rest. Velocities are for the γ ray of 77.3 keV. The splitting has the sign of eQVzz, for the ground level's tabulated quadrupole moment Q of +547 mb (Stone, IAEA, INDC(NDS)-0833, 2021).", "At Au the isomer shift comes out as −2.43 mm/s.", "By Löwdin's projections in the DFT code, Au's d orbitals hold 9.65 electrons, and dxy + dx²−y² − (dxz + dyz)/2 − dz² is −0.21, with z along the axis of Vzz. These counts move charge from anions to cations, so they compare only between sites with like neighbours, and to about 0.03 electron. A positive imbalance makes Vzz more positive, but uneven p orbitals, which aren't counted, often outweigh it.", "The isomer shift is against a source in Pt, from the density at the nucleus by a straight line that is fitted to the measured shifts of 12 sites. It misses those by nearly a fifth of their range, so the shift isn't given as a value.", "The remaining notes are on the crystal's structure and ground state.", "The ground state's Fermi level lies about 0.5 eV below a gap of about 0.5 eV, with 1 hole between them for every 11 atoms."]}, "run_times": {"this_property": ["r²SCAN+rVV10 single point with electric field gradients (11 atoms, 640 k-points): 65 s on 4 vCPUs (Intel Xeon).", "r²SCAN+rVV10 single point with electric field gradients on a coarser k-mesh as a check (11 atoms, 294 k-points): 33 s on 4 vCPUs (Intel Xeon).", "r²SCAN+rVV10 single point (11 atoms, 294 k-points): 36 s on 16 vCPUs (Intel Xeon).", "Together these used 16 vCPU-minutes."]}}